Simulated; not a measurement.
{"formula": "Zn4V2O9", "space_group": "P-3c1", "property": "infrared spectrum", "method": {"name": "r²SCAN, from the harmonic vibrations at Γ and the Born charges", "program": "dft", "known_error": "In our tests of r²SCAN on 200 measured infrared and Raman lines of 41 crystals, half of the frequencies were within 1.6% and nine in ten within 7%, soft ones worst, but no intensity was compared with a measurement."}, "notes": ["By symmetry, the optical modes are 7A1g + 15Eg, seen in Raman spectra alone; 7A2u + 14Eu, seen in infrared spectra alone; and 7A1u + 8A2g, seen in neither.", "Only a few kinds of bond are examined in naming a mode's motion, so it may also stretch others.", "The lines are at their harmonic, transverse frequencies. Stability away from Γ wasn't calculated. Intensities are areas, averaged over directions and for a mole of the formula as it's written. A relative one has the largest as 100, and is null where symmetry forbids the line. Brackets give the direction of the field that is absorbed. Only the main shares of the kinetic energy are given.", "The remaining notes are on the crystal's structure and ground state.", "The gap in r²SCAN is typically 20 to 30% too narrow, by our tests."], "caution": "The crystal's structure or ground state is in some doubt; see the notes after the results.", "structure": {"cell": {"a": 5.062, "c": 13.608}, "sites": [["Zn", "4d", "1/3", "2/3", 0.0181], ["Zn", "4d", "1/3", "2/3", 0.2943], ["V", "4c", 0, 0, 0.1413], ["O", "6f", 0.2783, 0, 0.25], ["O", "12g", 0.0206, 0.3244, 0.914]], "relaxed_in": "r²SCAN", "starting_structure": "a calculated one from the Alexandria database"}, "values": {"infrared_active_lines": 21, "strongest_line_cm-1": 583, "its_intensity_km_per_mol": 6402, "total_intensity_km_per_mol": 17223, "highest_polar_longitudinal_frequency_cm-1": 776, "lines": [{"frequency_cm-1": 63, "symmetry": "Eu (⊥ c)", "relative_intensity": 0, "raman_active": false, "kinetic_energy": "Zn 56%, O 25%, V 20%"}, {"frequency_cm-1": 65, "symmetry": "Eg", "relative_intensity": null, "raman_active": true, "kinetic_energy": "Zn 51%, O 31%, V 18%"}, {"frequency_cm-1": 87, "symmetry": "A1g", "relative_intensity": null, "raman_active": true, "kinetic_energy": "Zn 97%"}, {"frequency_cm-1": 98, "symmetry": "A2g", "relative_intensity": null, "raman_active": false, "kinetic_energy": "Zn 98%"}, {"frequency_cm-1": 100, "symmetry": "A2u (∥ c)", "relative_intensity": 5, "raman_active": false, "kinetic_energy": "Zn 60%, O 24%, V 16%"}, {"frequency_cm-1": 112, "symmetry": "A1u", "relative_intensity": null, "raman_active": false, "kinetic_energy": "Zn 97%"}, {"frequency_cm-1": 124, "symmetry": "A2g", "relative_intensity": null, "raman_active": false, "kinetic_energy": "Zn 98%"}, {"frequency_cm-1": 126, "symmetry": "Eu (⊥ c)", "relative_intensity": 4, "raman_active": false, "kinetic_energy": "Zn 81%, O 18%"}, {"frequency_cm-1": 137, "symmetry": "Eg", "relative_intensity": null, "raman_active": true, "kinetic_energy": "Zn 42%, O 38%, V 20%"}, {"frequency_cm-1": 140, "symmetry": "A1g", "relative_intensity": null, "raman_active": true, "kinetic_energy": "Zn 98%"}, {"frequency_cm-1": 151, "symmetry": "Eg", "relative_intensity": null, "raman_active": true, "kinetic_energy": "Zn 68%, O 20%"}, {"frequency_cm-1": 164, "symmetry": "A1u", "relative_intensity": null, "raman_active": false, "kinetic_energy": "Zn 75%, O 19%"}, {"frequency_cm-1": 170, "symmetry": "Eu (⊥ c)", "relative_intensity": 14, "raman_active": false, "kinetic_energy": "Zn 51%, O 39%"}, {"frequency_cm-1": 171, "symmetry": "Eg", "relative_intensity": null, "raman_active": true, "kinetic_energy": "Zn 53%, O 38%"}, {"frequency_cm-1": 180, "symmetry": "A2u (∥ c)", "relative_intensity": 14, "raman_active": false, "kinetic_energy": "Zn 81%, O 19%"}, {"frequency_cm-1": 193, "symmetry": "A2g", "relative_intensity": null, "raman_active": false, "kinetic_energy": "V 61%, O 39%"}, {"frequency_cm-1": 200, "symmetry": "Eu (⊥ c)", "relative_intensity": 0, "raman_active": false, "kinetic_energy": "O 42%, Zn 42%, V 16%"}, {"frequency_cm-1": 206, "symmetry": "Eg", "relative_intensity": null, "raman_active": true, "kinetic_energy": "Zn 59%, O 23%, V 19%"}, {"frequency_cm-1": 233, "symmetry": "Eu (⊥ c)", "relative_intensity": 8, "raman_active": false, "kinetic_energy": "Zn 66%, O 29%"}, {"frequency_cm-1": 239, "symmetry": "Eg", "relative_intensity": null, "raman_active": true, "kinetic_energy": "Zn 51%, O 35%"}, {"frequency_cm-1": 246, "symmetry": "Eu (⊥ c)", "relative_intensity": 9, "raman_active": false, "kinetic_energy": "O 60%, V 25%"}, {"frequency_cm-1": 255, "symmetry": "Eg", "relative_intensity": null, "raman_active": true, "kinetic_energy": "O 77%, Zn 18%"}, {"frequency_cm-1": 271, "symmetry": "Eg", "relative_intensity": null, "raman_active": true, "kinetic_energy": "O 65%, Zn 23%"}, {"frequency_cm-1": 296, "symmetry": "Eu (⊥ c)", "relative_intensity": 1, "raman_active": false, "kinetic_energy": "O 66%, V 25%"}, {"frequency_cm-1": 323, "symmetry": "A1u", "relative_intensity": null, "raman_active": false, "kinetic_energy": "O 43%, V 34%, Zn 23%"}, {"frequency_cm-1": 323, "symmetry": "Eg", "relative_intensity": null, "raman_active": true, "kinetic_energy": "O 84%"}, {"frequency_cm-1": 331, "symmetry": "A1g", "relative_intensity": null, "raman_active": true, "kinetic_energy": "O 64%, V 35%"}, {"frequency_cm-1": 333, "symmetry": "A2u (∥ c)", "relative_intensity": 16, "raman_active": false, "kinetic_energy": "O 54%, V 44%"}, {"frequency_cm-1": 353, "symmetry": "A2g", "relative_intensity": null, "raman_active": false, "kinetic_energy": "O 95%"}, {"frequency_cm-1": 362, "symmetry": "Eu (⊥ c)", "relative_intensity": 18, "raman_active": false, "kinetic_energy": "O 91%"}, {"frequency_cm-1": 371, "symmetry": "A1g", "relative_intensity": null, "raman_active": true, "kinetic_energy": "O 77%, V 20%"}, {"frequency_cm-1": 384, "symmetry": "Eg", "relative_intensity": null, "raman_active": true, "kinetic_energy": "O 82%"}, {"frequency_cm-1": 391, "symmetry": "Eu (⊥ c)", "relative_intensity": 15, "raman_active": false, "kinetic_energy": "O 87%"}, {"frequency_cm-1": 398, "symmetry": "A1u", "relative_intensity": null, "raman_active": false, "kinetic_energy": "O 57%, V 41%"}, {"frequency_cm-1": 401, "symmetry": "Eu (⊥ c)", "relative_intensity": 9, "raman_active": false, "kinetic_energy": "O 84%"}, {"frequency_cm-1": 403, "symmetry": "A2u (∥ c)", "relative_intensity": 0, "raman_active": false, "kinetic_energy": "O 99%"}, {"frequency_cm-1": 404, "symmetry": "Eg", "relative_intensity": null, "raman_active": true, "kinetic_energy": "O 64%, V 30%"}, {"frequency_cm-1": 415, "symmetry": "A1u", "relative_intensity": null, "raman_active": false, "kinetic_energy": "O 98%"}, {"frequency_cm-1": 422, "symmetry": "A2g", "relative_intensity": null, "raman_active": false, "kinetic_energy": "O 97%"}, {"frequency_cm-1": 424, "symmetry": "A1g", "relative_intensity": null, "raman_active": true, "kinetic_energy": "O 72%, V 27%"}, {"frequency_cm-1": 454, "symmetry": "A2u (∥ c)", "relative_intensity": 6, "raman_active": false, "kinetic_energy": "O 88%"}, {"frequency_cm-1": 454, "symmetry": "Eu (⊥ c)", "relative_intensity": 18, "raman_active": false, "kinetic_energy": "O 95%", "motion": "stretches V–O"}, {"frequency_cm-1": 457, "symmetry": "Eg", "relative_intensity": null, "raman_active": true, "kinetic_energy": "O 92%"}, {"frequency_cm-1": 479, "symmetry": "A2g", "relative_intensity": null, "raman_active": false, "kinetic_energy": "O 88%"}, {"frequency_cm-1": 571, "symmetry": "Eu (⊥ c)", "relative_intensity": 1, "raman_active": false, "kinetic_energy": "O 73%, V 27%", "motion": "stretches V–O"}, {"frequency_cm-1": 578, "symmetry": "A2u (∥ c)", "relative_intensity": 20, "raman_active": false, "kinetic_energy": "O 89%", "motion": "stretches V–O"}, {"frequency_cm-1": 583, "symmetry": "Eu (⊥ c)", "relative_intensity": 100, "raman_active": false, "kinetic_energy": "O 67%, V 32%", "motion": "stretches V–O"}, {"frequency_cm-1": 623, "symmetry": "Eg", "relative_intensity": null, "raman_active": true, "kinetic_energy": "O 82%, V 17%", "motion": "stretches V–O"}, {"frequency_cm-1": 626, "symmetry": "Eg", "relative_intensity": null, "raman_active": true, "kinetic_energy": "O 86%", "motion": "stretches V–O"}, {"frequency_cm-1": 632, "symmetry": "Eu (⊥ c)", "relative_intensity": 2, "raman_active": false, "kinetic_energy": "O 94%"}, {"frequency_cm-1": 636, "symmetry": "Eg", "relative_intensity": null, "raman_active": true, "kinetic_energy": "O 84%", "motion": "stretches V–O"}, {"frequency_cm-1": 646, "symmetry": "A2g", "relative_intensity": null, "raman_active": false, "kinetic_energy": "O 87%", "motion": "stretches V–O"}, {"frequency_cm-1": 652, "symmetry": "A1u", "relative_intensity": null, "raman_active": false, "kinetic_energy": "O 94%", "motion": "stretches V–O"}, {"frequency_cm-1": 653, "symmetry": "A1g", "relative_intensity": null, "raman_active": true, "kinetic_energy": "O 95%", "motion": "stretches V–O"}, {"frequency_cm-1": 714, "symmetry": "A2u (∥ c)", "relative_intensity": 10, "raman_active": false, "kinetic_energy": "O 99%", "motion": "stretches V–O"}, {"frequency_cm-1": 778, "symmetry": "A1u", "relative_intensity": null, "raman_active": false, "kinetic_energy": "O 89%", "motion": "stretches V–O"}, {"frequency_cm-1": 793, "symmetry": "A2g", "relative_intensity": null, "raman_active": false, "kinetic_energy": "O 90%", "motion": "stretches V–O"}, {"frequency_cm-1": 796, "symmetry": "A1g", "relative_intensity": null, "raman_active": true, "kinetic_energy": "O 90%", "motion": "stretches V–O"}]}, "ground_state": {"method": "r²SCAN", "program": "dft", "energy_above_hull_meV_per_atom": 62, "magnetic_order": "none"}, "notes_on_the_results": {"notes": ["The Born charges, as means over directions and each element's atoms, are 2.63 for Zn, 5.58 for V and −2.41 for O. A line's dipole needn't follow from the mean Born charges, since their principal values run from 1.65 to 3.04 for Zn and from −4.53 to −1.20 for O.", "The remaining notes are on the crystal's structure and ground state.", "Another structure of this formula, a measured one (COD 2002364) in space group P2_1, lies 54 meV per atom below the crystal."]}, "run_times": {"this_property": ["r²SCAN DFPT Γ-point phonons, permittivity and Born charges with their ground state (30 atoms, 54 k-points, further k-points of its own for the field's response): 2.4 min on 16 vCPUs (Intel Xeon)."]}}